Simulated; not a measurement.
{"formula": "C12H15NO", "space_group": "P2_1", "property": "band gap under pressure", "method": {"name": "r²SCAN+rVV10, from cells of slightly less and more volume with the shape and atoms relaxed, at 0 K", "program": "dft", "known_error": "In our tests of r²SCAN on nine mostly stiff crystals without moments, the gap's dE/d ln V was on average 1.0 eV from the measured one and its dE/dP 7 meV per GPa, though a soft crystal's error per GPa can be many times that."}, "notes": ["Its molecules, chains or layers are only weakly bound to one another, so the modulus, and any slope per GPa, is rough.", "The remaining notes are on the crystal's structure and ground state.", "In a crystal of molecules, the gap in r²SCAN+rVV10 was typically 35 to 45% narrower than by G₀W₀ in our tests."], "caution": "Some of these results are doubtful; see the notes after them.", "structure": {"cell": {"a": 7.15, "b": 6.384, "c": 10.873, "beta": 101.88}, "sites": [["C", "2a", 0.0051, 0, 0.2555], ["C", "2a", 0.0424, 0.1048, 0.7673], ["C", "2a", 0.0999, 0.347, 0.9565], ["C", "2a", 0.108, 0.3244, 0.8155], ["C", "2a", 0.1131, 0.0417, 0.6495], ["C", "2a", 0.1581, 0.9882, 0.3482], ["C", "2a", 0.2792, 0.2405, 0.0301], ["C", "2a", 0.3246, 0.3538, 0.821], ["C", "2a", 0.3305, 0.0449, 0.6755], ["C", "2a", 0.367, 0.4072, 0.6039], ["C", "2a", 0.4069, 0.2665, 0.7118], ["C", "2a", 0.4234, 0.2645, 0.9474], ["H", "2a", 0.0339, 0.7844, 0.0257], ["H", "2a", 0.0464, 0.6543, 0.7789], ["H", "2a", 0.0555, 0.1473, 0.5717], ["H", "2a", 0.0613, 0.8854, 0.6188], ["H", "2a", 0.1136, 0.5958, 0.2482], ["H", "2a", 0.1062, 0.5126, 0.9806], ["H", "2a", 0.0979, -0.0089, 0.8416], ["H", "2a", 0.2155, 0.8408, 0.389], ["H", "2a", 0.2299, 0.1299, 0.3879], ["H", "2a", 0.2598, 0.0721, 0.043], ["H", "2a", 0.3331, 0.3059, 0.1234], ["H", "2a", 0.3558, 0.5222, 0.8321], ["H", "2a", 0.3871, -0.0115, 0.5959], ["H", "2a", 0.3869, 0.9417, 0.7553], ["H", "2a", 0.437, 0.7625, 0.2572], ["O", "2a", 0.4073, 0.7234, 0.0243], ["N", "2a", 0.3372, 0.5186, 0.5184]], "relaxed_in": "r²SCAN+rVV10", "starting_structure": "a measured one from the Crystallography Open Database"}, "values": {"gap_slope_with_pressure_meV_per_GPa": -80.4, "gap_slope_with_log_volume_eV": 0.92, "least_direct_gap_slope_with_log_volume_eV": 0.88, "hydrostatic_bulk_modulus_GPa": 11.5}, "ground_state": {"method": "r²SCAN+rVV10", "program": "dft", "energy_above_hull_meV_per_atom": 173, "band_gap_eV": 3.95, "magnetic_order": "none"}, "notes_on_the_results": {"notes": ["With 2% less and more volume (steps of 0.02 in ln V), and the shape and atoms relaxed, the pressure changes by +0.25 and −0.21 GPa, which is a bulk modulus of 11.5 GPa. Each 1% of volume changes a by 0.31%, b by 0.31% and c by 0.39%, and the angles too.", "The r²SCAN+rVV10 gap changes by −18 meV when squeezed and by +19 meV when stretched, so dE/d ln V is 0.92 eV and dE/dP is −80.4 meV per GPa.", "The least direct gap changes by −18 meV when squeezed and by +18 meV when stretched, so its dE/d ln V is 0.88 eV and its dE/dP is −76.7 meV per GPa.", "A slope of under 1 eV in the volume is within the method's error, so even its sign is unsure.", "The remaining notes are on the crystal's structure and ground state.", "Its volume ends 5% smaller than in the measured structure from which it began. The calculation leaves out thermal and zero-point expansion."]}, "run_times": {"this_property": ["r²SCAN+rVV10 relaxation in a fixed cell, 9 runs (58 atoms, 90 k-points): from 40 s (1 step) to 2.5 min (11 steps) on 16 vCPUs (Intel Xeon), summing to 12 min.", "r²SCAN+rVV10 single point with band energies, 3 runs (58 atoms, 24 k-points, bands at 48 k-points): 25 to 31 s each on 16 vCPUs (Intel Xeon), summing to 85 s.", "Together these used 3.5 vCPU-hours."]}}